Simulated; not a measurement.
{"formula": "VPd14Al", "space_group": "P4/mmm", "property": "magnetic ordering temperature, exchange couplings and magnons", "method": {"name": "r²SCAN linear response, with a classical Monte Carlo", "program": "The DFT code and UppASD 6.0.2"}, "notes": ["The spins are turned slightly, with all the electrons free to relax, and the energy is mapped on E = −Σ J e·e over pairs of unit vectors, so a positive J favours parallel spins.", "The Curie–Weiss temperature is much rougher than an ordering temperature, and can have the wrong sign where couplings compete.", "A coupling's neighbours are the number of such pairs that an atom of its first site has, on average.", "The remaining notes are on the crystal's structure and ground state.", "r²SCAN can give a metal moments that are too large, or that the real one lacks, and can choose the wrong order."], "caution": "Some of these results are doubtful; see the notes after them.", "values": {"curie_temperature_K": 280, "mean_field_temperature_K": 371, "curie_weiss_temperature_K": 371, "model_keeps_the_order": true, "magnon_bandwidth_meV": 275, "spin_wave_stiffness_meV_Å2": 1290, "exchange_stiffness_pJ_per_m": 2.4, "mean_spins_with_what_they_induce_μB": {"V": 1.11}, "chief_couplings": [{"pair": "V–V", "distance_Å": 5.5, "neighbours": 4, "J_meV": 16.6}, {"pair": "V–V", "distance_Å": 7.78, "neighbours": 6, "J_meV": 1.4}, {"pair": "V–V", "distance_Å": 9.53, "neighbours": 8, "J_meV": 1.7}, {"pair": "V–V", "distance_Å": 11.0, "neighbours": 4, "J_meV": 1.8}, {"pair": "V–V", "distance_Å": 11.0, "neighbours": 8, "J_meV": 0.6}]}, "structure": {"cell": {"a": 5.5, "c": 7.777}, "sites": [["V", "1a", 0, 0, 0], ["Pd", "1b", 0, 0, 0.5], ["Pd", "1d", 0.5, 0.5, 0.5], ["Pd", "2e", 0, 0.5, 0.5], ["Pd", "2f", 0, 0.5, 0], ["Pd", "8r", 0.2495, 0.2495, 0.2416], ["Al", "1c", 0.5, 0.5, 0]], "relaxed_in": "r²SCAN", "starting_structure": "a calculated one from the Alexandria database"}, "ground_state": {"method": "r²SCAN", "program": "dft", "energy_above_hull_meV_per_atom": 27, "magnetic_order": "ferromagnetic"}, "notes_on_the_results": {"notes": ["In this calculation it is a metal.", "All of one atom's couplings add up to: V +96.0 meV. The model fades them out between 12 and 24 Å, and each sum is of the faded ones, though the chief couplings are given whole.", "In the model this order is stable against every small turn, so no spiral, canting or other order lies lower.", "Moments this small change their size as they turn, which the model leaves out, so the temperatures may be wrong by a factor of two or more.", "The magnons are from linear spin-wave theory without anisotropy. Their stiffness is the geometric mean of three principal values that run from 1100 to 1400 meV Å². The higher magnons would be broadened by the electrons' spin flips. The model holds these small moments at a fixed size, so its magnons may be far off.", "The response is on a k-mesh of 567 points, with a smearing of 0.1 eV.", "A metal's distant couplings converge slowly. In our test on 142 metals of up to 16 atoms, by the force theorem, a k-mesh 1.5 times as fine, with the couplings faded out by 36 Å, changed the mean-field temperature by a median 1%. It changed those stiffnesses and magnon speeds that we would give as values by a median 3%, and one in ten by over 14%, and it reversed the order's stability against small turns in 9 of the metals."]}, "run_times": {"this_property": ["r²SCAN single point (16 atoms, 64 k-points, spin-polarised, light settings): 32 s on 4 vCPUs (Intel Xeon).", "r²SCAN single point with exchange couplings (16 atoms, 567 k-points, spin-polarised): 2.8 min on 16 vCPUs (Intel Xeon).", "UppASD, classical Heisenberg Monte Carlo temperature scan with the model's ground state and spin waves (1 spin and 129 couplings per cell, supercells of some thousands of spins): 2.7 min on 2 vCPUs (AMD EPYC).", "Together these used 52 vCPU-minutes."]}}